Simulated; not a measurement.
{"formula": "Ba3Sc2Cr2As2O5", "space_group": "I4/mmm", "property": "vacancy", "of": {"defect": "As vacancy", "charge": 0}, "method": {"name": "r²SCAN supercell, relaxed in a fixed cell", "program": "dft", "known_error": "In 25 pure metals the vacancy's energy was 0.3 eV from the measured one on average and up to 1.1 eV off; no alloy or metallic compound was checked, and of magnetic compounds only two oxides, whose O vacancies were 0.3 and 0.9 eV too high."}, "notes": ["It is in an antiferromagnetic supercell of 70 atoms that repeats every 9.3 Å.", "In the compound the chemical potential of As is at most its element's, and wherever it is lower, the vacancy costs less by as much.", "The remaining notes are on the crystal's structure and ground state.", "Without a U, r²SCAN can turn an insulating oxide or halide with moments into a metal.", "r²SCAN can give a metal moments that are too large, or that the real one lacks, and can choose the wrong order."], "structure": {"cell": {"a": 4.157, "c": 29.087}, "sites": [["Ba", "2a", 0, 0, 0], ["Ba", "4e", 0, 0, 0.1365], ["Sc", "4e", 0, 0, 0.4319], ["Cr", "4d", 0, 0.5, 0.25], ["As", "4e", 0, 0, 0.3014], ["O", "2b", 0, 0, 0.5], ["O", "8g", 0, 0.5, 0.0777]], "relaxed_in": "r²SCAN", "starting_structure": "a calculated one from the Open Quantum Materials Database"}, "values": {"formation_energy_with_its_atom_put_in_its_element_eV": 2.97, "the_same_with_no_atom_moved_eV": 3.1, "element_as": "black As (space group Cmce, not its usual form)", "change_of_net_moment_muB": 0.0}, "ground_state": {"method": "r²SCAN", "program": "dft", "energy_above_hull_meV_per_atom": 0, "magnetic_order": "antiferromagnetic"}, "notes_on_the_results": {"notes": ["Relaxing moves the nearest atoms: 4 Cr by 0.05 Å outwards.", "A learned potential (PET-OMat) gave DFT its first guess. It also pushed the atoms around this vacancy to look for other minima, and the lowest that it reached in that way led DFT to the same energy as another starting structure."]}, "run_times": {"this_property": ["The learned potential PET-OMat, relaxations of a supercell with a vacancy (69 atoms, 1 defect position): 35 s on 16 vCPUs (AMD EPYC).", "r²SCAN relaxation in a fixed cell, 3 runs (18 k-points, spin-polarised): from 3.0 min (69 atoms, 5 steps) to 3.5 min (69 atoms, 7 steps) on 16 vCPUs (AMD EPYC), summing to 10 min.", "r²SCAN single point, 3 runs (spin-polarised): from 1.7 min (69 atoms, 18 k-points) to 2.0 min (14 atoms, 600 k-points) on 16 vCPUs (AMD EPYC), summing to 5.5 min.", "r²SCAN single point (14 atoms, 90 k-points, spin-polarised): 73 s on 4 vCPUs (AMD EPYC).", "r²SCAN single point (69 atoms, 120 k-points, spin-polarised): 8.6 min on 32 vCPUs (AMD EPYC).", "Together these used 9.0 vCPU-hours.", "Its runs, timed or not, include those on the perfect crystal, but not any shared ones behind its element's energy."]}}